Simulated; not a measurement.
{"formula": "CsRuF5", "space_group": "C2/c", "property": "effective masses", "method": {"name": "r²SCAN without spin–orbit coupling or phonons, as the bare bands' conductivity masses, averaged over each edge's carriers at 300 K", "program": "The DFT code and BoltzTraP2 26.3.1"}, "notes": ["A carrier's mass is the harmonic mean over directions.", "The distance to the next band is the least at one k-point, among the states within 0.1 eV of the edge.", "The moments are held in their order, which a real crystal may have lost at 300 K. Another order, even of nearly the same energy, can halve or double a heavy mass.", "Values are capped at 50 mₑ. A heavier mass is only rough, and the interpolation's noise can make it far too light.", "The remaining notes are on the crystal's structure and ground state.", "r²SCAN can choose the wrong magnetic order, or give one to a crystal that really has none."], "caution": "Some of these results are doubtful; see the notes after them.", "structure": {"cell": {"a": 8.257, "b": 8.097, "c": 7.608, "beta": 93.7}, "sites": [["Cs", "4e", 0, 0.539, 0.25], ["Ru", "4a", 0, 0, 0], ["F", "4e", 0, -0.0774, 0.25], ["F", "8f", 0.0727, 0.2171, 0.0667], ["F", "8f", 0.2196, 0.061, 0.4945]], "relaxed_in": "r²SCAN", "starting_structure": "a calculated one from the Alexandria database"}, "values": {"electron_mass_mₑ": "over 50", "electron_masses_by_direction_mₑ": {"along c": 23, "normal to the bc plane": "over 50", "along b": "over 50"}, "electron_density_of_states_mass_mₑ": 25, "effective_density_of_conduction_states_at_300_K_per_cm3": 3.2e+21, "distance_to_the_next_conduction_band_of_its_spin_eV": 0.0, "hole_mass_mₑ": 10, "hole_masses_by_direction_mₑ": {"along c": 3.6, "along b": "over 50", "normal to the bc plane": "over 50"}, "hole_density_of_states_mass_mₑ": 17, "effective_density_of_valence_states_at_300_K_per_cm3": 1.8e+21, "distance_to_the_next_valence_band_of_its_spin_eV": 0.0}, "ground_state": {"method": "r²SCAN", "program": "dft", "energy_above_hull_meV_per_atom": 40, "magnetic_order": "antiferromagnetic"}, "notes_on_the_results": {"notes": ["Electrons: 22.6 mₑ along c, 170 normal to the bc plane and 1700 along b, with a harmonic mean of 59. Their density-of-states mass, with all bands and valleys, is 25.3 mₑ. Two bands of one spin meet at the edge, to within 5 meV.", "Holes: 3.60 mₑ along c, 82 along b and 2700 normal to the bc plane, with a harmonic mean of 10.3. Their density-of-states mass, with all bands and valleys, is 17.0 mₑ. Two bands of one spin meet at the edge, to within 5 meV.", "The gap of these bands, 0.72 eV, is well under HSE06's, 2.51, so their edges may be other states than the real ones, or have other shapes.", "The magnetic cell is twice as large as the crystal's primitive cell. That folds the bands, so the next band can be the same one, brought from another wavevector.", "The remaining notes are on the crystal's structure and ground state.", "The crystal's relaxation moved far from the starting structure.", "The crystal lies 40 meV per atom above another structure of this formula, one built by analogy in space group P2_12_12_1.", "Against the structure on which the magnetic orders were first compared, the lowest one's relaxation shifts atoms by up to 0.11 Å.", "Without a U, the gap in r²SCAN of a compound with moments on an open d shell can be several times too narrow.", "The ground state leaves out spin–orbit coupling, which is strong on Ru, and can change or remove the moments, and with them the order and any gap."], "on_the_method": {"known_error": "We have no test on magnets or on bands as narrow as its electrons' and holes', whose masses depend strongly on the functional, and whose real carriers often hop as small polarons."}}, "run_times": {"this_property": ["r²SCAN single point with band energies, 5 runs (28 atoms, 96 k-points, spin-polarised): from 12 s (bands at 2 k-points) to 2.7 min (bands at 320 k-points) on 16 vCPUs, summing to 6.0 min.", "BoltzTraP2, band interpolation and Boltzmann transport (28 atoms, 12 bands, 229 irreducible k-points): 3 s on 4 vCPUs (AMD EPYC).", "Together these used 96 vCPU-minutes."]}}